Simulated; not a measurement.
{"formula": "TiTa5Nb6", "space_group": "Immm", "property": "electric field gradients and quadrupole couplings", "method": {"name": "r²SCAN", "program": "dft", "known_error": "In our tests on 74 crystals, none a known magnet or with a U, 83 quadrupole couplings lay typically 10% from the measured ones, but small ones can be far off, and in four salts with nearly degenerate d orbitals Fe's Mössbauer splittings were mostly 1.6 to 3 times too large."}, "notes": ["The gradients are for atoms at rest. Vzz is the tensor's principal value of largest size. A coupling is the size of eQVzz/h, for the isotope's tabulated quadrupole moment Q (Stone, IAEA, INDC(NDS)-0833, 2021). A site's number counts its element's sites in the structure's order.", "Spin–orbit coupling is left out, which can move the gradients at and beside Ta. In our tests it moved some heavy elements' by next to nothing, and Bi's in Bi₂Se₃ by over half."], "caution": "Some of these results are doubtful; see the notes after them.", "values": {"sites": {"Ti": {"Vzz_1e21_V_per_m2": 0.54, "asymmetry": 0.27, "isotope": "49Ti", "quadrupole_coupling_size_MHz": 3.25, "highest_NQR_line_MHz": 0.692}, "Ta1": {"Vzz_1e21_V_per_m2": 2.27, "asymmetry": 0.03, "isotope": "181Ta", "quadrupole_coupling_size_MHz": 174, "highest_NQR_line_MHz": 37.2}, "Ta2": {"Vzz_1e21_V_per_m2": -1.32, "asymmetry": 0.16, "isotope": "181Ta", "quadrupole_coupling_size_MHz": 101, "highest_NQR_line_MHz": 21.6}, "Ta3": {"Vzz_1e21_V_per_m2": null}, "Nb1": {"Vzz_1e21_V_per_m2": 1.82, "asymmetry": 0.49, "Vzz_axis": "along a", "isotope": "93Nb", "quadrupole_coupling_size_MHz": 14.1, "highest_NQR_line_MHz": 2.3}, "Nb2": {"Vzz_1e21_V_per_m2": 1.29, "asymmetry": 0.42, "Vzz_axis": "along its bonds to Ta and Ti", "isotope": "93Nb", "quadrupole_coupling_size_MHz": 10.0, "highest_NQR_line_MHz": 1.64}}}, "structure": {"cell": {"a": 4.664, "b": 6.607, "c": 13.987}, "sites": [["Ti", "2a", 0, 0, 0], ["Ta", "2d", 0.5, 0, 0.5], ["Ta", "4i", 0, 0, 0.3336], ["Ta", "4j", 0.5, 0, 0.1643], ["Nb", "4h", 0, 0.2477, 0.5], ["Nb", "8l", 0, 0.2509, 0.1676]], "relaxed_in": "r²SCAN", "starting_structure": "a calculated one from the Alexandria database"}, "ground_state": {"method": "r²SCAN", "program": "dft", "energy_above_hull_meV_per_atom": 26, "magnetic_order": "ferromagnetic", "kind_of_order_is_decided_in_this_method": false}, "notes_on_the_results": {"notes": ["The run for the nuclei lost most of the crystal's weak moments, so its values aren't those of the magnetic state.", "In 10²¹ V/m², Vzz comes out as −0.73 (asymmetry 0.12) at Ta3. That isn't given as a value, since it changes much with the k-points.", "At Nb1, a coarser mesh of k-points changes the gradient by 10%.", "By Löwdin's projections, Nb1's d orbitals hold 4.45 electrons, and dxy + dx²−y² − (dxz + dyz)/2 − dz² is +0.03, with z along the axis of Vzz; Nb2's d orbitals hold 4.42 electrons, and dxy + dx²−y² − (dxz + dyz)/2 − dz² is +0.02, with z along the axis of Vzz. These counts move charge from anions to cations, so they compare only between sites with like neighbours, and to about 0.03 electron. A positive imbalance makes Vzz more positive, but uneven p orbitals, which aren't counted, often outweigh it.", "At Ti, Ta1 and Ta2, a coarser mesh of k-points may change the gradient by up to a quarter, or by 0.04 × 10²¹ V/m² where it is small.", "The remaining notes are on the crystal's structure and ground state.", "The magnetic order is undecided, since the lowest states are too close to rank with confidence. DFT often gives a metal weak moments that the real one lacks, so this one's may not be real."]}, "run_times": {"this_property": ["r²SCAN single point with electric field gradients, 2 runs (12 atoms, spin-polarised): 59 s (432 k-points) and 2.1 min (960 k-points) on 16 vCPUs (AMD EPYC).", "r²SCAN single point (12 atoms, 432 k-points, spin-polarised): 70 s on 16 vCPUs (AMD EPYC).", "Together these used 67 vCPU-minutes."]}}